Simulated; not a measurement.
{"material": "Rh(111) on Li₃PO₄(010) (lithiophosphate structure)", "family": "metal films on oxides and halides", "design": {"metal": "Rh(111)", "substrate": "Li3PO4(010)"}, "interface": "Rh(111) on Li₃PO₄(010) (lithiophosphate structure)", "metal_structure": "fcc", "model": "A clean film on a clean face, at 0 K. It is strained to a common cell with at least six of its atoms to a layer, and never to a smaller one or a multiple of that, even where the two lattices match, so it usually meets the face at many different sites. The work of adhesion is the work to part them, or twice the metal's surface energy if that is less. The contact angle follows from it by the Young–Dupré equation.", "method": "r²SCAN+rVV10 with PAW at 450 eV, in the DFT code. The learned potential PET-MAD searched for the face's reconstruction and the film's placing, and DFT relaxed the lowest that it found, with the ceramic's lower half held and the film's outer layers rigid. There is no dipole correction. Each material's crystal and surface energy, and an insulator's band edges, were calculated once beforehand, and aren't among this design's timed runs.", "check_against_measurements": {"summary": "The work of adhesion was compared with published wetting, mostly read at second hand (Harding 1970, Ogino 1973, Li 1992, Gladkikh 2015, and others). Nearly all is of liquid drops, whose works were divided by 0.78, the median ratio of the liquids' measured tensions to the calculated surface energies. On 46 pairs, changes were 0.73 J/m² off, against 0.84 for predicting none, but changes of substrate alone were no better than predicting none, and Fe, Co and Ni on silica came out about 1 J/m² too low. So the least change is supported only for a change of metal. A single contact angle, fitted to all pairs, does better, at 0.60. Pairs that reacted in the laboratory were left out, though some are allowed here, such as Ti on MgO. The angle was not scored, and the height and the barrier are unchecked. Three pairs that were found later, on Y₂O₃ and BaTiO₃, were missed by 0.4 to 0.6 J/m², and leave those figures nearly as they are. Only 16 of the listed crystals were compared, so the rest are unchecked, as are films of Sb, Bi and compounds.", "properties": {"work of adhesion": {"bar": "missed, with an error in a change of 0.73 J/m² where at most 0.45 was allowed, and 73% of signs right where 80% were needed", "least_change_taken_as_resolved": "0.8 J/m²"}}, "failed": {"a work of adhesion's change between two substrates": "an error in a change of 0.68 J/m², against a bar of 0.45 and 0.60 for predicting no change"}}, "work_of_adhesion_J_per_m2": 0.81, "work_to_part_J_per_m2": 0.81, "work_to_part_before_sides_relax_J_per_m2": 0.93, "work_to_part_by_PET_MAD_J_per_m2": 0.48, "given_back_as_sides_relax_J_per_m2": {"film": 0.05, "ceramic": 0.07}, "contact_angle_degrees": 134, "metal_surface_energy_J_per_m2": 2.67, "ceramic_surface_energy_mean_of_both_faces_J_per_m2": 0.69, "first_layer_above_highest_ceramic_atom_angstrom": 2.37, "first_layer_to_nearest_ceramic_atom": {"Rh–Li": {"least_angstrom": 2.65, "mean_angstrom": 2.91, "film_atoms": 14, "film_atoms_near_the_least": 11, "near_means_within_angstrom": 0.35}, "Rh–O": {"least_angstrom": 2.29, "mean_angstrom": 2.99, "film_atoms": 14, "film_atoms_near_the_least": 4, "near_means_within_angstrom": 0.35}, "Rh–P": {"least_angstrom": 3.25, "mean_angstrom": 3.84, "film_atoms": 14, "film_atoms_near_the_least": 5, "near_means_within_angstrom": 0.35}}, "in_the_top_angstrom_of_a_cell_of_the_bare_face": "3 O, 3 Li and 1 P", "area_angstrom2": 87.5, "film_principal_strains": [0.0376, -0.0311], "angle_as_laid_between_film_shortest_in_plane_bond_and_face_shortest_repeat_degrees": 28.3, "k_mesh": [5, 2, 1], "electron_barrier_with_HSE06_edges_eV": 4.46, "ceramic_HSE06_gap_on_its_mesh_eV": 8.09, "barrier_range_over_the_middle_atoms_eV": 0.36, "barrier_definition": "The bulk's HSE06 conduction edge, lined up on the electrostatic potential at the slab's middle atoms, less the slab's r²SCAN+rVV10 Fermi level. The range is the span of those atoms' line-ups. That span is between single sites of a thin, relaxed slab, and isn't the mean's error. In 173 test designs the innermost atoms alone moved the mean by at most about 0.25 eV.", "bulk_HSE06_and_r2SCAN_edges_seconds_on_16_CPUs": 37, "crystals": ["Li₃PO₄ is indexed in Pmn21, with a = 6.056 Å, b = 5.193 Å, c = 4.814 Å, as DFT relaxed it. It started from the Crystallography Open Database's entry 9012500, which PET-MAD relaxed first."], "structure_relaxed_by_PET_MAD": {"cell_angstrom": [[4.814, 0.0, 0.0], [0.0, 18.168, 0.0], [0.0, 0.0, 28.406]], "elements": ["Li", "Li", "Li", "Li", "Li", "Li", "O", "O", "O", "O", "O", "O", "O", "O", "O", "P", "P", "P", "Li", "Li", "Li", "O", "O", "O", "O", "O", "O", "Li", "Li", "Li", "P", "P", "P", "O", "O", "O", "O", "O", "O", "O", "O", "O", "Li", "Li", "Li", "Li", "Li", "Li", "Li", "Li", "Li", "Li", "Li", "Li", "O", "O", "O", "O", "O", "O", "O", "O", "O", "P", "P", "P", "Li", "Li", "Li", "O", "O", "O", "O", "O", "O", "Li", "Li", "Li", "P", "P", "P", "O", "O", "O", "O", "O", "O", "O", "O", "O", "Li", "Li", "Li", "Li", "Li", "Li", "Rh", "Rh", "Rh", "Rh", "Rh", "Rh", "Rh", "Rh", "Rh", "Rh", "Rh", "Rh", "Rh", "Rh", "Rh", "Rh", "Rh", "Rh", "Rh", "Rh", "Rh", "Rh", "Rh", "Rh", "Rh", "Rh", "Rh", "Rh", "Rh", "Rh", "Rh", "Rh", "Rh", "Rh", "Rh", "Rh", "Rh", "Rh", "Rh", "Rh", "Rh", "Rh", "Rh", "Rh", "Rh", "Rh", "Rh", "Rh", "Rh", "Rh", "Rh", "Rh", "Rh", "Rh", "Rh", "Rh"], "positions_angstrom": [[0.079, 1.494, 5.554], [0.079, 7.551, 5.554], [0.079, 13.607, 5.554], [0.078, 4.559, 5.559], [0.078, 10.615, 5.559], [0.078, 16.672, 5.559], [1.936, 1.28, 5.5], [1.936, 7.336, 5.5], [1.936, 13.392, 5.5], [1.937, 4.775, 5.501], [1.937, 10.831, 5.501], [1.937, 16.888, 5.501], [3.994, 0.001, 6.161], [3.994, 6.057, 6.161], [3.994, 12.113, 6.161], [2.44, 18.168, 6.186], [2.44, 6.056, 6.186], [2.44, 12.112, 6.186], [2.407, 3.028, 6.254], [2.407, 9.084, 6.254], [2.407, 15.14, 6.254], [4.375, 3.028, 6.551], [4.375, 9.084, 6.551], [4.375, 15.14, 6.551], [1.975, 18.168, 7.674], [1.975, 6.055, 7.674], [1.975, 12.112, 7.674], [0.003, 18.168, 7.948], [0.003, 6.056, 7.948], [0.003, 12.112, 7.948], [0.051, 3.028, 8.024], [0.051, 9.084, 8.024], [0.051, 15.14, 8.024], [1.588, 3.029, 8.049], [1.588, 9.085, 8.049], [1.588, 15.141, 8.049], [4.346, 1.761, 8.741], [4.346, 7.818, 8.741], [4.346, 13.874, 8.741], [4.346, 4.295, 8.741], [4.346, 10.351, 8.741], [4.346, 16.407, 8.741], [2.415, 1.497, 8.813], [2.415, 7.553, 8.813], [2.415, 13.609, 8.813], [2.415, 4.559, 8.813], [2.415, 10.615, 8.813], [2.415, 16.671, 8.813], [0.019, 1.49, 10.596], [0.01, 7.617, 10.62], [-0.002, 13.64, 10.599], [0.018, 4.57, 10.6], [-0.004, 10.596, 10.602], [0.009, 16.611, 10.617], [1.959, 1.223, 10.69], [1.95, 7.373, 10.704], [1.93, 13.388, 10.679], [1.962, 4.837, 10.694], [1.932, 10.851, 10.681], [1.949, 16.855, 10.698], [4.006, -0.048, 11.414], [4.007, 6.109, 11.424], [3.982, 12.121, 11.394], [2.466, -0.042, 11.416], [2.467, 6.102, 11.423], [2.442, 12.121, 11.4], [2.442, 3.028, 11.427], [2.39, 9.116, 11.495], [2.39, 15.119, 11.496], [4.415, 3.028, 11.673], [4.34, 9.125, 11.822], [4.339, 15.109, 11.824], [1.96, -0.053, 12.882], [1.961, 6.111, 12.889], [1.928, 12.124, 12.858], [0.022, -0.03, 13.237], [0.021, 6.084, 13.248], [0.005, 12.126, 13.182], [0.074, 3.022, 13.148], [0.021, 9.172, 13.281], [0.019, 15.076, 13.283], [1.62, 3.025, 13.191], [1.558, 9.161, 13.29], [1.556, 15.085, 13.292], [4.359, 1.745, 13.832], [4.297, 7.928, 14.044], [4.302, 13.793, 13.978], [4.355, 4.293, 13.844], [4.305, 10.461, 13.964], [4.296, 16.327, 14.034], [2.482, 1.494, 13.914], [2.413, 7.619, 13.989], [2.403, 13.554, 14.025], [2.477, 4.556, 13.924], [2.407, 10.695, 14.022], [2.411, 16.624, 13.999], [6.489, 4.372, 16.484], [4.065, 3.084, 16.42], [6.504, 6.942, 16.462], [4.092, 5.66, 16.44], [6.525, 9.548, 16.43], [4.116, 8.235, 16.309], [6.525, 12.162, 16.404], [4.138, 10.856, 16.283], [6.528, 14.778, 16.426], [4.142, 13.47, 16.279], [6.507, 17.387, 16.457], [4.122, 16.093, 16.306], [6.491, 19.962, 16.478], [4.093, 18.671, 16.428], [3.261, 4.374, 18.575], [5.655, 3.079, 18.606], [3.283, 6.975, 18.551], [5.669, 5.673, 18.605], [3.296, 9.561, 18.518], [5.674, 8.269, 18.577], [3.336, 12.164, 18.458], [5.7, 10.864, 18.564], [3.296, 14.766, 18.519], [5.7, 13.462, 18.562], [3.288, 17.354, 18.543], [5.678, 16.058, 18.574], [3.263, 19.956, 18.569], [5.672, 18.655, 18.601], [4.837, 4.378, 20.719], [2.43, 3.08, 20.719], [4.837, 6.974, 20.719], [2.43, 5.676, 20.719], [4.837, 9.569, 20.719], [2.43, 8.271, 20.719], [4.837, 12.164, 20.719], [2.43, 10.867, 20.719], [4.837, 14.76, 20.719], [2.43, 13.462, 20.719], [4.837, 17.355, 20.719], [2.43, 16.058, 20.719], [4.837, 19.951, 20.719], [2.43, 18.653, 20.719], [6.441, 4.378, 22.906], [4.034, 3.08, 22.906], [6.441, 6.974, 22.906], [4.034, 5.676, 22.906], [6.441, 9.569, 22.906], [4.034, 8.271, 22.906], [6.441, 12.164, 22.906], [4.034, 10.867, 22.906], [6.441, 14.76, 22.906], [4.034, 13.462, 22.906], [6.441, 17.355, 22.906], [4.034, 16.058, 22.906], [6.441, 19.951, 22.906], [4.034, 18.653, 22.906]]}, "structure_relaxed_by_DFT": {"cell_angstrom": [[4.814, 0.0, 0.0], [0.0, 18.168, 0.0], [0.0, 0.0, 28.406]], "elements": ["Li", "Li", "Li", "Li", "Li", "Li", "O", "O", "O", "O", "O", "O", "O", "O", "O", "P", "P", "P", "Li", "Li", "Li", "O", "O", "O", "O", "O", "O", "Li", "Li", "Li", "P", "P", "P", "O", "O", "O", "O", "O", "O", "O", "O", "O", "Li", "Li", "Li", "Li", "Li", "Li", "Li", "Li", "Li", "Li", "Li", "Li", "O", "O", "O", "O", "O", "O", "O", "O", "O", "P", "P", "P", "Li", "Li", "Li", "O", "O", "O", "O", "O", "O", "Li", "Li", "Li", "P", "P", "P", "O", "O", "O", "O", "O", "O", "O", "O", "O", "Li", "Li", "Li", "Li", "Li", "Li", "Rh", "Rh", "Rh", "Rh", "Rh", "Rh", "Rh", "Rh", "Rh", "Rh", "Rh", "Rh", "Rh", "Rh", "Rh", "Rh", "Rh", "Rh", "Rh", "Rh", "Rh", "Rh", "Rh", "Rh", "Rh", "Rh", "Rh", "Rh", "Rh", "Rh", "Rh", "Rh", "Rh", "Rh", "Rh", "Rh", "Rh", "Rh", "Rh", "Rh", "Rh", "Rh", "Rh", "Rh", "Rh", "Rh", "Rh", "Rh", "Rh", "Rh", "Rh", "Rh", "Rh", "Rh", "Rh", "Rh"], "positions_angstrom": [[0.079, 1.494, 5.554], [0.079, 7.551, 5.554], [0.079, 13.607, 5.554], [0.078, 4.559, 5.559], [0.078, 10.615, 5.559], [0.078, 16.672, 5.559], [1.936, 1.28, 5.5], [1.936, 7.336, 5.5], [1.936, 13.392, 5.5], [1.937, 4.775, 5.501], [1.937, 10.831, 5.501], [1.937, 16.888, 5.501], [3.994, 0.001, 6.161], [3.994, 6.057, 6.161], [3.994, 12.113, 6.161], [2.44, 18.168, 6.186], [2.44, 6.056, 6.186], [2.44, 12.112, 6.186], [2.407, 3.028, 6.254], [2.407, 9.084, 6.254], [2.407, 15.14, 6.254], [4.375, 3.028, 6.551], [4.375, 9.084, 6.551], [4.375, 15.14, 6.551], [1.975, 18.168, 7.674], [1.975, 6.055, 7.674], [1.975, 12.112, 7.674], [0.003, 18.168, 7.948], [0.003, 6.056, 7.948], [0.003, 12.112, 7.948], [0.051, 3.028, 8.024], [0.051, 9.084, 8.024], [0.051, 15.14, 8.024], [1.588, 3.029, 8.049], [1.588, 9.085, 8.049], [1.588, 15.141, 8.049], [4.346, 1.761, 8.741], [4.346, 7.818, 8.741], [4.346, 13.874, 8.741], [4.346, 4.295, 8.741], [4.346, 10.351, 8.741], [4.346, 16.407, 8.741], [2.415, 1.497, 8.813], [2.415, 7.553, 8.813], [2.415, 13.609, 8.813], [2.415, 4.559, 8.813], [2.415, 10.615, 8.813], [2.415, 16.671, 8.813], [-0.001, 1.485, 10.596], [-0.006, 7.627, 10.63], [-0.015, 13.643, 10.607], [-0.001, 4.569, 10.601], [-0.015, 10.592, 10.607], [-0.005, 16.597, 10.622], [1.935, 1.212, 10.67], [1.932, 7.38, 10.694], [1.916, 13.388, 10.67], [1.937, 4.844, 10.676], [1.916, 10.85, 10.672], [1.928, 16.844, 10.685], [3.983, -0.058, 11.392], [3.985, 6.11, 11.41], [3.968, 12.119, 11.378], [2.442, -0.051, 11.4], [2.442, 6.105, 11.411], [2.426, 12.12, 11.39], [2.408, 3.026, 11.409], [2.372, 9.118, 11.509], [2.372, 15.116, 11.51], [4.37, 3.026, 11.641], [4.324, 9.132, 11.82], [4.324, 15.103, 11.824], [1.933, -0.058, 12.861], [1.932, 6.108, 12.872], [1.912, 12.124, 12.846], [-0.013, -0.029, 13.195], [-0.016, 6.07, 13.222], [-0.015, 12.126, 13.153], [0.026, 3.012, 13.12], [-0.002, 9.179, 13.284], [-0.003, 15.068, 13.288], [1.569, 3.017, 13.151], [1.537, 9.162, 13.297], [1.536, 15.082, 13.301], [4.306, 1.734, 13.795], [4.265, 7.937, 14.038], [4.28, 13.782, 13.972], [4.302, 4.277, 13.82], [4.283, 10.472, 13.96], [4.267, 16.318, 14.031], [2.431, 1.493, 13.891], [2.386, 7.607, 13.987], [2.383, 13.544, 14.013], [2.426, 4.54, 13.896], [2.386, 10.702, 14.009], [2.385, 16.636, 13.994], [6.528, 4.37, 16.482], [4.121, 3.088, 16.405], [6.539, 6.936, 16.466], [4.14, 5.65, 16.445], [6.55, 9.542, 16.438], [4.161, 8.215, 16.315], [6.564, 12.16, 16.426], [4.172, 10.838, 16.303], [6.552, 14.781, 16.436], [4.174, 13.481, 16.3], [6.542, 17.392, 16.46], [4.164, 16.107, 16.311], [6.529, 19.963, 16.477], [4.142, 18.684, 16.428], [3.285, 4.376, 18.59], [5.677, 3.08, 18.603], [3.295, 6.977, 18.565], [5.684, 5.675, 18.612], [3.299, 9.567, 18.531], [5.68, 8.272, 18.571], [3.315, 12.163, 18.507], [5.692, 10.865, 18.561], [3.3, 14.761, 18.529], [5.692, 13.462, 18.559], [3.299, 17.353, 18.556], [5.683, 16.057, 18.568], [3.288, 19.955, 18.582], [5.686, 18.654, 18.606], [4.849, 4.378, 20.709], [2.442, 3.08, 20.709], [4.849, 6.973, 20.709], [2.442, 5.675, 20.709], [4.849, 9.569, 20.709], [2.442, 8.271, 20.709], [4.849, 12.164, 20.709], [2.442, 10.866, 20.709], [4.849, 14.76, 20.709], [2.442, 13.462, 20.709], [4.849, 17.355, 20.709], [2.442, 16.057, 20.709], [4.849, 19.95, 20.709], [2.442, 18.653, 20.709], [6.454, 4.378, 22.897], [4.047, 3.08, 22.897], [6.454, 6.973, 22.897], [4.047, 5.675, 22.897], [6.454, 9.569, 22.897], [4.047, 8.271, 22.897], [6.454, 12.164, 22.897], [4.047, 10.866, 22.897], [6.454, 14.76, 22.897], [4.047, 13.462, 22.897], [6.454, 17.355, 22.897], [4.047, 16.057, 22.897], [6.454, 19.95, 22.897], [4.047, 18.653, 22.897]]}, "run_times": ["search of a film's placings with PET-MAD (152 atoms): 174 s on 16 vCPUs (AMD EPYC).", "r²SCAN+rVV10 relaxation of a slab, 5 runs (56 to 152 atoms): 41 to 415 s each on 16 vCPUs (AMD EPYC, Intel Xeon).", "r²SCAN+rVV10 levels of a slab (152 atoms): 124 s on 16 vCPUs (AMD EPYC)."]}